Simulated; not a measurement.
{"formula": "Sr4Ag2N", "space_group": "I4/mmm", "property": "optical response and colour of a metal", "method": {"name": "r²SCAN", "program": "dft", "known_error": "In our tests on 21 metals, its reflectance near 633 nm missed the measured one by 4 percentage points in the median, but by 19 to 28 in copper, TiN and AuAl₂, and in an earlier test by 38 in VN."}, "notes": ["The spectrum is that of independent particles, without local fields or spin–orbit coupling. The free electrons' damping isn't calculated, but taken as 0.1 eV. The transitions between bands are smeared by 0.1 eV, and their lifetimes, which would smooth peaks and dips, are left out.", "A reflectance is a flat surface's at normal incidence, and the colour is that of its mirror reflection in daylight. They and ε are means over polarisations. The film is free-standing and has that mean ε, and the sunlight is AM1.5G. The sphere is far smaller than the wavelength, and a value for a range is a mean over photon energy. The dip is the lowest clear local minimum from 390 to 750 nm, and its place is only rough.", "r²SCAN puts the filled d bands of Ag too high, so any transitions from them begin too low, in a true metal by some tenths of an eV.", "The lowest plasmon is taken as the first energy at which ε₁ rises through zero with an ε₂ under 2, or under 5 if that zero is sharp. The strongest peak of energy loss can lie far higher."], "structure": {"cell": {"a": 5.163, "c": 16.152}, "sites": [["Sr", "4c", 0, 0.5, 0], ["Sr", "4e", 0, 0, 0.1633], ["Ag", "4e", 0, 0, 0.3635], ["N", "2a", 0, 0, 0]], "relaxed_in": "r²SCAN", "starting_structure": "a calculated one from the Alexandria database"}, "values": {"unscreened_plasma_energy_of_free_electrons_eV": 2.73, "least_unscreened_plasma_energy_over_polarisations_eV": 2.5, "polarisation_of_plasmon_and_onset": "across c", "lowest_plasmon_eV": 2.35, "interband_onset_eV": null, "width_of_clear_window_above_plasmon_eV": 0.0, "reflectance_percent": {"450 nm": 35, "550 nm": 37, "633 nm": 34, "650 nm": 35}, "permittivity_at_633_nm": {"ε1": 0.27, "ε2": 6.5}, "dip_in_reflectance": {"wavelength_nm": 510, "reflectance_percent": 26}, "interband_ε2": {"0.5 eV": 17, "0.75 eV": 13, "1 eV": 25, "1.25 eV": 23, "1.5 eV": 6.6, "2 eV": 6.8, "3 eV": 6.9, "5 eV": 2.3}, "colour_CIELAB": {"L*": 65, "a*": 6, "b*": 0, "C*": 6}, "sunlight_absorbed_by_an_opaque_piece_percent": 53, "daylight_through_a_10_nm_film_percent": 56, "width_of_hyperbolic_range_eV": 0.0, "absorption_of_a_small_sphere_in_water_um2_per_um3": {"400 to 700 nm": 29, "700 to 1350 nm": 13}, "mean_interband_ε2_from_800_to_2500_nm": 18}, "ground_state": {"method": "r²SCAN", "program": "dft", "energy_above_hull_meV_per_atom": 80, "magnetic_order": "none"}, "notes_on_the_results": {"notes": ["The free electrons' plasma energy is 2.73 eV (2.8 across c and 2.5 along c). The plasmon is given for light polarised across c, where the crystal conducts best. That polarisation's ε₁ first rises through zero at 0.76 eV, but with an ε₂ of 13 that is too damped to count as a plasmon. The lowest zero that is sharp, or has little loss, is the plasmon at 2.35 eV. By axis, the lowest plasmons are: 2.35 eV (a zero at 0.76 eV is too damped) across c and 4.48 eV (a zero at 0.56 eV is too damped) along c.", "Up to 8 eV, the mean ε₂ of the transitions between bands has local peaks of 31 at 1.1 eV, 7.0 at 2.8 eV, 4.1 at 5.8 eV and 2.2 at 6.7 eV. For light polarised across c, the ε₂ of the transitions between bands is already over 1 at 0.3 eV, the lowest energy that is looked at, so no onset is given. It is over 1 at the plasmon, so no clear window, in which it would stay under 1, opens there.", "At 633 nm, by axis, ε is −0.42 + 7.0i across c and 1.7 + 5.4i along c. Depending on the polarisation, it reflects 38% across c and 27% along c, a contrast of 11 points.", "Between 0.5 and 5 eV, a small sphere of it in water absorbs with its most prominent peak at 4.24 eV, where its cross-section for each volume is 88 μm² per μm³ and ε is −2.0 + 2.5i for the polarisation that absorbs most. The sphere's plasmon needs ε₁ near −3.5 and a small ε₂.", "From 2.85 eV to 3.69 eV, ε₁ is negative for one polarisation and positive for another, and that is the widest of several such stretches. But to count as hyperbolic it has to be larger in size than ε₂ in both, and no such range is 0.05 eV wide. Within that stretch it comes nearest at 3.01 eV, where ε is −2.2 + 6.9i across c and 2.1 + 6.8i along c."]}, "run_times": {"this_property": ["r²SCAN single point with independent-particle optics (7 atoms, 288 k-points, 144-point k-mesh for the optics, 121 bands, k·p interpolation between the k-points): 49 s on 4 vCPUs (AMD EPYC)."]}}